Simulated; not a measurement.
{"formula": "NiS", "space_group": "R3m", "property": "relaxed structure and formation energy", "method": {"name": "r²SCAN", "program": "dft", "known_error": "On magnetic metals in our tests, it missed measured formation enthalpies by 0.08 eV per atom and volumes by 2% on average. Its competing phases and elements may have used one too. Put on one zero, their energies agreed within 0.13 meV per atom in nine of ten, but about one magnetic run in fifty ended in another state."}, "notes": ["A learned potential took the relaxation's first steps, and DFT finished it. No distortion of lower symmetry was looked for, except any that an order of spins or orbitals brings, so the crystal may be unstable against one.", "The hull is built from a list of measured and predicted phases of these elements, in the same method. Most of those were relaxed by a learned potential and then loosely by DFT, which in a few left the potential's cell as it was.", "In our tests the cohesive energies of 22 transition metals missed by 0.4 eV per atom on average, and a compound carries its elements' errors in proportion.", "The states at the Fermi level are averaged over about 0.1 eV.", "The formation energy is relative to ferromagnetic fcc Ni and orthorhombic S₈.", "A real form can lie above another if it is made at high pressure or temperature. DFT can also misrank two forms, as r²SCAN puts rutile above anatase, and hcp Co above bcc.", "Without a U, r²SCAN can turn an insulating sulfide or selenide with moments into a metal, as r²SCAN did GaV₄S₈ in our tests, though most such metals had no gap in HSE06 either."], "caution": "Some of these results are doubtful; see the notes after them.", "values": {"formation_energy_eV_per_atom": -0.454, "energy_above_hull_meV_per_atom": 32, "cohesive_energy_eV_per_atom": 4.26, "band_gap_eV": 0.0, "states_at_fermi_level_per_eV_per_atom": 0.38, "unenhanced_sommerfeld_coefficient_mJ_per_K2_per_mol_of_atoms": 0.89, "density_g_per_cm3": 5.43, "volume_Å3_per_atom": 13.87, "magnetic_order": "antiferromagnetic", "kind_of_order_is_decided_in_this_method": true, "net_moment_μB_per_formula_unit": 0.0, "dimensions_of_bonding": 3, "is_polar": true, "nearest_neighbours_Å": {"Ni–S": 2.26}, "neighbours": {"Ni": "5 S (3 at 2.26 and 2 at 2.36 Å) and 2 Ni at 2.51 Å", "S": "5 Ni (3 at 2.26 and 2 at 2.36 Å)"}, "lowest_mixture_of_other_formulas": [{"formula": "Ni3S4", "space_group": "Fd-3m", "share_of_atoms": 0.583, "formation_energy_eV_per_atom": -0.484, "structure_is_from": "the Materials Project"}, {"formula": "Ni3S2", "space_group": "R32", "share_of_atoms": 0.417, "formation_energy_eV_per_atom": -0.432, "structure_is_from": "the Materials Project"}], "energy_above_that_mixture_meV_per_atom": 9}, "measured": ["Measured at an unlisted temperature: a = 9.607 Å and c = 3.143 Å (Grice and Ferguson, The Canadian Mineralogist 12, 248, 1974; COD 9004078). The relaxed volume is 0.6% smaller. In the measured cell, the relaxed fractional coordinates put every atom within 0.01 Å of its measured place.", "Measurements find no magnetic order (quoted by Iram et al., Nanomaterials, 2021).", "The measured bulk modulus is 111 GPa, at room temperature, by x-ray diffraction under pressure, on a single crystal (Sowa et al., Physics and Chemistry of Minerals, 2004).", "The measured heat capacity is 23.55 J/(K·mol of atoms), at 298.15 K (quoted by the CRC Handbook of Chemistry and Physics, 2000).", "The measured standard entropy is 26.5 J/(K·mol of atoms), at 298.15 K (quoted by the CRC Handbook of Chemistry and Physics, 2000).", "The measured highest Raman-active phonon that isn't an LO mode is 371 cm⁻¹, at room temperature, by Raman spectroscopy, on a sulphurised nickel electrode (Haghverdi Khamene et al., ChemSusChem, 2026).", "The measured binding energy of the core level of its Ni atoms is 853.1 ± 0.2 eV, for the 2p3/2 line, counted from the Fermi level, by x-ray photoemission, on a mineral sample fractured in vacuum (Legrand et al., American Mineralogist, 1998).", "The measured binding energy of the core level of its S atoms is 161.7 ± 0.2 eV, for the 2p3/2 line, counted from the Fermi level, by x-ray photoemission, on a mineral sample fractured in vacuum (Legrand et al., American Mineralogist, 1998).", "Measured on NiS (NiAs type, P63/mmc): Sommerfeld coefficient 3 mJ/(K²·mol of atoms) (approximate, metallic high-temperature or high-pressure phase).", "Measured on NiS (hexagonal NiAs-type, low-temperature phase, P63/mmc): band gap 0.15 eV (single crystal, optical reflectivity).", "Measured: cohesive energy 4.12 eV per atom (millerite).", "Measured: density 5.5 g/cm³ (millerite, given as specific gravity).", "Measured: density 5.4 g/cm³ (millerite, average for natural mineral samples).", "Measured: density 5.5 g/cm³ (rhombohedral).", "Measured: formation enthalpy -82 kJ/mol, or -0.425 eV/atom (millerite, 298.15 K).", "Measured: formation enthalpy -84.9 kJ/mol, or -0.44 eV/atom (millerite, 298 K).", "Measured: formation enthalpy -82 kJ/mol (millerite, 298.15 K).", "Measured: volume 13.96 Å³/atom (diffraction).", "Measured: volume 14.02 Å³/atom (diffraction)."], "structure": {"cell": {"a": 9.562, "c": 3.153}, "sites": [["Ni", "9b", 0.0874, 0.9126, 0], ["S", "9b", 0.2213, 0.7787, 0.1419]], "relaxed_in": "r²SCAN", "before_relaxation": {"source": "a measured one from the Crystallography Open Database", "space_group": "R3m", "cell": {"a": 9.607, "c": 3.143}, "sites": [["Ni", "9b", 0.0877, 0.9123, 0], ["S", "9b", 0.2211, 0.7789, 0.1421]]}}, "notes_on_the_results": {"notes": ["Through its 5 S, Ni shares edges with 4 Ni, and corners with 12 Ni (Ni–S–Ni 111 to 127°).", "The crystal lies 32 meV per atom above another structure of this formula, a measured one (COD 9009240) in space group P6_3/mmc. That structure has a formation energy of −0.486 eV per atom and 14.0 Å³ per atom, and is listed with 24 atoms in its primitive cell. On its own mesh of k-points, that structure's gap is 0.7 eV in r²SCAN (a full calculation may find another magnetic order, and a gap that differs by about 1 eV).", "The relaxed crystal is itself among the listed phases, one from the Materials Project, and the Materials Project or the COD lists a sample in its space group.", "DFT often gives a metal weak moments that the real one lacks, so this one's may not be real."]}, "run_times": {"relaxation_and_ground_state": ["r²SCAN single point, 8 runs: from 6 s (6 atoms, 512 k-points, light settings) to 18 s (6 atoms, 512 k-points, spin-polarised, light settings) on 4 vCPUs, summing to 81 s.", "r²SCAN single point, 3 runs (12 atoms, spin-polarised): from 12 s (256 k-points, light settings) to 16 s (378 k-points, light settings) on 16 vCPUs (AMD EPYC), summing to 42 s.", "r²SCAN relaxation, 2 runs (6 atoms, 540 k-points, 6 steps): 12 to 15 s each on 4 vCPUs (AMD EPYC).", "r²SCAN relaxation (12 atoms, 224 k-points, spin-polarised, 6 steps): 19 s on 16 vCPUs (AMD EPYC).", "r²SCAN single point (12 atoms, 256 k-points, spin-polarised, light settings): 2.3 min on 16 vCPUs (AMD EPYC).", "r²SCAN single point with band energies (12 atoms, 640 k-points, bands at 164 k-points, spin-polarised): 40 s on 16 vCPUs (AMD EPYC).", "Together these used 71 vCPU-minutes."]}}